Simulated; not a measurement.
{"formula": "CdCr2O4", "space_group": "Fd-3m", "property": "the optical frequencies, with the atoms that move in each", "method": {"name": "lattice dynamics at Γ, starting from the crystal as relaxed in PBEsol", "program": "our DFT code", "run_in": "PBEsol", "as_run": ["Our DFT code calculated the vibrations at Γ by perturbation theory in PBEsol, for the relaxed crystal, in its magnetic order and averaged over that order's domains."], "in_general": "The harmonic frequencies at the zone centre of the primitive cell are calculated in the ground state's own method and magnetic order, for a metal or an insulator. They leave out the longitudinal shift, anharmonicity and the rest of the zone, so they can't show that a crystal is stable. Against 15 or more crystals' measurements, r²SCAN's and HSE06's highest frequency was typically 2 or 3% off, more if soft. Our DFT code gives the force constants, or VASP the forces on displaced atoms, from which our own scripts take them. The scripts impose the crystal's symmetry and the acoustic sum rule, and find the modes."}, "notes": ["Our DFT code calculated the vibrations at Γ by perturbation theory in PBEsol, for the relaxed crystal, in its magnetic order and averaged over that order's domains."], "values": {"lowest_optical_vibration_at_Γ_in_cm⁻¹": 128, "highest_vibration_at_Γ_without_the_longitudinal_shift_in_cm⁻¹": 663}, "structure": {"origin_choice": 2, "cell": {"a": 8.554}, "sites": [["Cd", "8a", 0.125, 0.125, 0.125], ["Cr", "16d", 0.5, 0.5, 0.5], ["O", "32e", 0.2687, 0.2687, 0.2687]], "relaxed_in": "PBEsol", "starting_structure": "a measured one from the Crystallography Open Database"}, "notes_on_the_results": {"notes": ["Optical vibrations at Γ in cm⁻¹, each with the element that has the largest share of its kinetic energy: 128 (×3, 96% Cd), 136 (×3, 49% Cd), 189 (×3, 73% Cr), 275 (×2, 96% Cr), 332 (×3, 80% Cr), 396 (×3, 100% O), 410 (×3, 73% O), 416 (95% Cr), 431 (×2, 100% O), 433 (×2, 96% O), 454 (×3, 65% O), 474 (×3, 98% O), 572 (×3, 98% O), 582 (×3, 84% O), 638 (95% O), 663 (100% O). In a polar crystal these are the transverse frequencies.", "Each element's frequency in cm⁻¹, if one of its atoms moved in every primitive cell, all in step, with the other atoms held, as a root mean square over sites and directions: Cd 159, Cr 317 and O 473. The root mean square of all the frequencies at Γ, with the three acoustic ones as zero, is 400 cm⁻¹."]}, "run_times": {"this_calculation": ["Our DFT code, PBEsol DFPT Γ-point phonons with their ground state (28 atoms, 72 k-points, spin-polarised): 22 min on 16 vCPUs (Intel Xeon)."]}}